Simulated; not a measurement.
{"formula": "RbLi4Cu3Cl12", "space_group": "Im-3", "property": "magnetic ground state among collinear orders", "method": {"name": "r²SCAN", "program": "dft", "known_error": "On oxides and halides that come out as metals without a U in our tests, it told rightly whether a magnet has a net moment or is an antiferromagnet in 25 of 44, and gave moments to 32 of 38 that have no magnetic order. Its competing phases and elements may have used any of our builds. Put on one zero, their energies agreed within 0.13 meV per atom in nine of ten, but about one magnetic run in fifty ended in another state."}, "notes": ["The moments are spins alone, and a site's is that within a sphere whose radius is about 0.4 of its atom's shortest bond.", "The polarisation is averaged over about 0.1 eV.", "Without a U, r²SCAN can turn an insulating oxide or halide with moments into a metal.", "r²SCAN can give a metal moments that are too large, or that the real one lacks, and can choose the wrong order."], "caution": "Some of these results are doubtful; see the notes after them.", "structure": {"cell": {"a": 9.364}, "sites": [["Rb", "2a", 0, 0, 0], ["Li", "8c", 0.25, 0.25, 0.25], ["Cu", "6b", 0, 0.5, 0.5], ["Cl", "24g", 0, 0.1675, 0.3272]], "relaxed_in": "r²SCAN", "starting_structure": "a calculated one from the Alexandria database"}, "values": {"magnetic_order": "ferromagnetic", "kind_of_order_is_decided_in_this_method": false, "net_moment_μB_per_formula_unit": 2.0, "magnetisation_T": 0.057, "site_moments_μB": {"Cu": 0.4, "Cl": 0.05}, "spin_polarisation_at_fermi_level_percent": 100, "whole_band_gap_of_the_insulating_spin_eV": 1.42, "list_of_orders": [{"order": "spins opposed in all of the Cu–Cu pairs at 4.68 Å", "energy_meV_per_magnetic_atom": -0.1}, {"order": "parallel spins", "energy_meV_per_magnetic_atom": 0}, {"order": "spins opposed in 2/3 of the Cu–Cu pairs at 4.68 Å", "energy_meV_per_magnetic_atom": 0.1}, {"order": "spins opposed in 1/3 of the Cu–Cu pairs at 4.68 Å", "energy_meV_per_magnetic_atom": 0.3}]}, "ground_state": {"method": "r²SCAN", "program": "dft", "energy_above_hull_meV_per_atom": 44}, "notes_on_the_results": {"notes": ["By their coarse meshes of k-points, the list's energies can be several meV off.", "The magnetic order is undecided, since the lowest states are too close to rank with confidence. One of them has opposed spins and no net moment, and the values are for another.", "No state is clearly lower than this one, of those found from five collinear starts. The list's distances and energies, per Cu, are from rougher runs with fewer k-points, on the structure relaxed from parallel spins. With the full k-points, and relaxed only where that promised a gain, the best other state lies 0.1 meV per Cu lower. That is so slight that parallel spins are shown by convention. The list leaves out the state without moments, which lies at +155.", "The ground state's Fermi level lies less than 0.1 eV above a gap of about 0.4 eV, with 2 electrons between them for every 20 atoms, and less than 0.1 eV below a gap of about 0.9 eV, with 1 hole between them for every 20 atoms. It is a half-metal, with its gap in the minority spin."]}}